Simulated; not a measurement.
{"formula": "BaLa4Cu4FeO13", "space_group": "P4/m", "property": "surface energy and work function", "of": {"face": "(2 1 0)", "terminations": ["O, with Ba at 0.44 Å and CuO2 at 1.06 Å beneath it as cut", "O, with CuO2 at 1.06 Å beneath it as cut"]}, "method": {"name": "r²SCAN on a slab", "program": "dft"}, "notes": ["The cut isn't flat, but goes round some atoms.", "The cut breaks 18.6 La–O (2.66 to 2.90 Å), 8.0 Ba–O (2.95 to 3.04 Å), 5.3 Cu–O (1.89 to 2.30 Å) and 2.7 Fe–O (1.97 Å) bonds per nm², for the two new faces together.", "The slab's two sides differ, so its energy and stress are their means, and any pair of numbers is in the order of the terminations.", "The slab is bare and stoichiometric. A learned potential (PET-OMat) chose its cut and starting positions, from which r²SCAN relaxed it, with its middle held.", "The remaining notes are on the crystal's structure and ground state.", "Without a U, r²SCAN can turn an insulating oxide or halide with moments into a metal.", "r²SCAN can give a metal moments that are too large, or that the real one lacks, and can choose the wrong order."], "caution": "Some of these results are doubtful; see the notes after them.", "values": {"mean_surface_energy_J_per_m2": null, "work_function_eV": null}, "structure": {"cell": {"a": 8.592, "c": 3.913}, "sites": [["Ba", "1a", 0, 0, 0], ["La", "4j", 0.2119, 0.3745, 0], ["Cu", "4k", 0.0888, 0.669, 0.5], ["Fe", "1d", 0.5, 0.5, 0.5], ["O", "1c", 0.5, 0.5, 0], ["O", "4j", 0.0883, 0.6578, 0], ["O", "4k", 0.1062, 0.234, 0.5], ["O", "4k", 0.2783, 0.558, 0.5]], "relaxed_in": "r²SCAN", "starting_structure": "a calculated one from the Open Quantum Materials Database", "slab": {"atoms": 138, "thickness_A": 11.5, "surface_cell": {"a": 7.83, "b": 19.61, "gamma": 101.5}}}, "ground_state": {"method": "r²SCAN", "program": "dft", "energy_above_hull_meV_per_atom": 0, "magnetic_order": "antiferromagnetic"}, "notes_on_the_results": {"notes": ["The slab, or the cell that it's set against, may not have kept the crystal's state of spins and orbitals. So its figures are unreliable, and none is given as a value.", "In r²SCAN+U (U = 2.5 eV on Fe) the crystal is a metal. Here it's relaxed and cut without the U, which our slabs keep only for closed shells, or for magnets with a clear gap. The slab's d or f electrons may still have settled in other orbitals than the crystal's, which isn't checked directly.", "The remaining notes are on the crystal's structure and ground state.", "The ground state's Fermi level lies about 0.3 eV below a gap of about 0.5 eV, with 2 holes between them for every 46 atoms."], "on_the_method": {"known_error": "None applies, since it gives no value."}}, "run_times": {"this_property": ["The learned potential PET-OMat, first guess at the structure, which DFT may not use (46 atoms): 14 s on 4 vCPUs (AMD EPYC).", "The learned potential PET-OMat, screening and relaxations of candidate slabs, 4 runs: from 2.6 min (at most 96 atoms, 1 face) to 4.2 min (at most 143 atoms, 4 faces) on 16 vCPUs (AMD EPYC), summing to 13 min.", "r²SCAN relaxation in a fixed cell (138 atoms, 10 k-points, spin-polarised, cell with vacuum, 12 steps): 11 min on 32 vCPUs (AMD EPYC).", "r²SCAN relaxation in a fixed cell, 3 runs (92 atoms, spin-polarised, cell with vacuum): from 7.5 min (20 k-points, 6 steps) to 10 min (15 k-points, 8 steps) on 16 vCPUs (AMD EPYC), summing to 28 min.", "r²SCAN single point (138 atoms, 21 k-points, spin-polarised, cell with vacuum): 8.3 min on 32 vCPUs (AMD EPYC).", "r²SCAN single point, 6 runs (spin-polarised): from 3.1 min (46 atoms, 336 k-points) to 14 min (92 atoms, 35 k-points, cell with vacuum) on 16 vCPUs (AMD EPYC), summing to 43 min.", "Together these used 33 vCPU-hours.", "These runs were for 4 cuts of its faces together."]}}